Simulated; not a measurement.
{"formula": "In3AlO6", "space_group": "R-3", "property": "point defect", "of": {"defect": "interstitial Al"}, "method": {"name": "HSE06 supercell at one k-point, with the atoms held where r²SCAN left them after a search in PBEsol, and corrected for its size", "program": "VASP 6.6.1, with our DFT code for the band gap and the permittivities, and pydefect 0.10.1 for the correction"}, "notes": ["Charges from +3 to +1 were calculated, in a supercell of 80 atoms whose images lie 10.5 Å apart. There, at one mean-value k-point, away from Γ, VASP relaxed nine defect structures with PBEsol, and then, with r²SCAN, the best at each charge that the defect held. A relaxation stops, often at its first step in the second functional, once it is predicted to gain under 4 meV more in the first or 8 meV in the second, and that gain is counted. One that runs out of steps may have up to 50 meV left. The size correction (after Kumagai and Oba) uses a static permittivity of 10.0 to 11.1 by axis.", "Only its likeliest places were calculated, so a lower one may have been missed. Only the nearest neighbours are listed, so longer bonds may be left out.", "The remaining notes are on the crystal's structure and ground state.", "The gap of an oxide of Zn, Cd, In or tetravalent Sn in r²SCAN is often half the real one."], "caution": "Some of these results are doubtful; see the notes after them.", "values": {"host_band_gap_eV": 3.34, "stable_charges": null, "transition_levels": [{"charges": "+3/+2", "above_valence_band_eV": null, "below_conduction_band_eV": null}, {"charges": "+2/+1", "above_valence_band_eV": null, "below_conduction_band_eV": null}, {"charges": "+1/0", "above_valence_band_eV": null, "below_conduction_band_eV": null}]}, "structure": {"cell": {"a": 8.851, "c": 10.459}, "sites": [["In", "18f", 0.0422, 0.267, 0.2066], ["Al", "3a", 0, 0, 0], ["Al", "3b", 0, 0, 0.5], ["O", "18f", 0.0246, 0.1979, 0.4031], ["O", "18f", 0.0265, 0.1829, 0.8877]], "relaxed_in": "r²SCAN", "starting_structure": "a calculated one from the Alexandria database"}, "ground_state": {"method": "r²SCAN", "program": "our DFT code", "energy_above_hull_meV_per_atom": 25, "magnetic_order": "none"}, "notes_on_the_results": {"notes": ["VASP then ran HSE06 on two of the defect's structures and on the perfect cell, with the atoms held. Those are the states that were stable in r²SCAN or might become so, and the hybrid hasn't tested any other charge. The valence-band top is the perfect cell's highest level, moved by r²SCAN's step from its k-point to the true top, and the gap of 3.3 eV is HSE06's by our DFT code.", "As the Fermi level rises through the gap, the defect's charge seems to go from +3 to +2, then +1, then 0. (+3/+2) isn't settled: at a charge of +2, no state was found that holds its electron, but with a calculated band mass of 0.25 free-electron masses that would be bound too tightly for a hydrogen-like model. (+2/+1) isn't settled: at a charge of +2, no state was found that holds its electron, but with a calculated band mass of 0.25 free-electron masses that would be bound too tightly for a hydrogen-like model. (+1/0) isn't settled: at a charge of +1, a further electron may well be held like the one before it, but this method can't show by how much. It isn't known whether the defect can turn negative.", "Counting from the valence-band top, the study from r²SCAN's energies, in the same gap, has (+3/+2) not settled; (+2/+1) not settled; (+1/0) not settled. Not all of that study's levels are settled.", "At a charge of +3, it has 6 O at 1.89 to 1.98 Å.", "In HSE06 some of the charge is in a band at a charge of +2, so that state is left out.", "These further numbers aren't settled. A state at a charge of +2 isn't counted, since some of the charge is in a band. If it is counted, then by HSE06's own states, at +3 and +2, (+3/+2) lies 0.04 eV below the conduction-band bottom. The energy of so spread an electron depends on the cell. At its one k-point, the perfect crystal's lowest empty level lies 0.82 eV above the conduction-band bottom, and the electron gains up to 0.14 eV by exchange with itself.", "HSE06 often makes so wide a gap too narrow, by a few tenths of an eV or, in the widest, by over 2 eV, so levels may lie further from one edge or both than is given, and one just inside the true gap may be missed."], "on_the_method": {"known_error": "This sort of defect wasn't checked systematically, but donors' levels deeper than 0.1 eV were 0.3 eV from measured ones on average, and anion vacancies' 0.5 eV."}}, "run_times": {"this_property": ["Our DFT code, r²SCAN single point (20 atoms, 54 k-points): 8 s on 4 vCPUs (AMD EPYC).", "Our DFT code, HSE06 single point with band energies (20 atoms, 54 k-points, bands at 2 k-points): 81 s on 16 vCPUs (AMD EPYC).", "Our DFT code, r²SCAN single point with band energies (20 atoms, 81 k-points, bands at 4 k-points): 9 s on 4 vCPUs (AMD EPYC).", "Our DFT code, r²SCAN DFPT Γ-point phonons, permittivity and Born charges with their ground state (20 atoms, 81 k-points, further k-points of its own for the field's response): 68 s on 16 vCPUs (AMD EPYC).", "pydefect, finite-size charge corrections, 14 runs: 2 to 3 s each on 4 vCPUs, summing to 32 s.", "Its runs, timed or not, include those on the perfect crystal, and the semilocal search for the defect's structures."]}}